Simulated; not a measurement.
{"formula": "CsGa3", "space_group": "I-4m2", "property": "infrared spectrum", "method": {"name": "r²SCAN, from the harmonic vibrations at Γ and the Born charges", "program": "dft", "known_error": "In our tests of r²SCAN on 200 measured infrared and Raman lines of 41 crystals, half of the frequencies were within 1.6% and nine in ten within 7%, soft ones worst, but no intensity was compared with a measurement."}, "notes": ["By symmetry, the optical modes are 5A1 + 2B1, seen in Raman spectra alone; 6B2 + 9E, seen in both Raman and infrared spectra; and 2A2, seen in neither.", "The lines are at their harmonic, transverse frequencies. Stability away from Γ wasn't calculated. Intensities are areas, averaged over directions and for a mole of the formula as it's written. A relative one has the largest as 100, and is null where symmetry forbids the line. Brackets give the direction of the field that is absorbed. Only the main shares of the kinetic energy are given."], "caution": "Some of these results are doubtful; see the notes after them.", "structure": {"cell": {"a": 6.396, "c": 15.265}, "sites": [["Cs", "2a", 0, 0, 0], ["Cs", "4f", 0, 0.5, 0.1274], ["Ga", "2b", 0, 0, 0.5], ["Ga", "8i", 0.2091, 0, 0.2253], ["Ga", "8i", 0.3077, 0, 0.389]], "relaxed_in": "r²SCAN", "starting_structure": "a calculated one from the Materials Project"}, "values": {"infrared_active_lines": 15, "strongest_line_cm-1": 139, "its_intensity_km_per_mol": 72.9, "total_intensity_km_per_mol": 296, "highest_polar_longitudinal_frequency_cm-1": 249, "lines": [{"frequency_cm-1": 52, "symmetry": "E (⊥ c)", "relative_intensity": 7, "raman_active": true, "kinetic_energy": "Cs 86%"}, {"frequency_cm-1": 64, "symmetry": "B2 (∥ c)", "relative_intensity": 11, "raman_active": true, "kinetic_energy": "Cs 76%, Ga 24%"}, {"frequency_cm-1": 70, "symmetry": "E (⊥ c)", "relative_intensity": 0, "raman_active": true, "kinetic_energy": "Cs 58%, Ga 42%"}, {"frequency_cm-1": 75, "symmetry": "E (⊥ c)", "relative_intensity": 28, "raman_active": true, "kinetic_energy": "Ga 84%, Cs 16%"}, {"frequency_cm-1": 79, "symmetry": "E (⊥ c)", "relative_intensity": 13, "raman_active": true, "kinetic_energy": "Ga 69%, Cs 31%"}, {"frequency_cm-1": 80, "symmetry": "A1", "relative_intensity": null, "raman_active": true, "kinetic_energy": "Cs 95%"}, {"frequency_cm-1": 89, "symmetry": "E (⊥ c)", "relative_intensity": 3, "raman_active": true, "kinetic_energy": "Ga 52%, Cs 48%"}, {"frequency_cm-1": 92, "symmetry": "B2 (∥ c)", "relative_intensity": 2, "raman_active": true, "kinetic_energy": "Cs 83%, Ga 17%"}, {"frequency_cm-1": 95, "symmetry": "A2", "relative_intensity": null, "raman_active": false, "kinetic_energy": "Ga 100%"}, {"frequency_cm-1": 96, "symmetry": "B1", "relative_intensity": null, "raman_active": true, "kinetic_energy": "Ga 100%"}, {"frequency_cm-1": 98, "symmetry": "A2", "relative_intensity": null, "raman_active": false, "kinetic_energy": "Ga 100%"}, {"frequency_cm-1": 107, "symmetry": "A1", "relative_intensity": null, "raman_active": true, "kinetic_energy": "Ga 96%"}, {"frequency_cm-1": 107, "symmetry": "E (⊥ c)", "relative_intensity": 16, "raman_active": true, "kinetic_energy": "Ga 82%, Cs 18%"}, {"frequency_cm-1": 139, "symmetry": "E (⊥ c)", "relative_intensity": 100, "raman_active": true, "kinetic_energy": "Ga 96%"}, {"frequency_cm-1": 146, "symmetry": "B1", "relative_intensity": null, "raman_active": true, "kinetic_energy": "Ga 100%"}, {"frequency_cm-1": 146, "symmetry": "B2 (∥ c)", "relative_intensity": 43, "raman_active": true, "kinetic_energy": "Ga 98%"}, {"frequency_cm-1": 150, "symmetry": "A1", "relative_intensity": null, "raman_active": true, "kinetic_energy": "Ga 99%"}, {"frequency_cm-1": 160, "symmetry": "B2 (∥ c)", "relative_intensity": 16, "raman_active": true, "kinetic_energy": "Ga 100%"}, {"frequency_cm-1": 172, "symmetry": "E (⊥ c)", "relative_intensity": 98, "raman_active": true, "kinetic_energy": "Ga 100%"}, {"frequency_cm-1": 191, "symmetry": "B2 (∥ c)", "relative_intensity": 0, "raman_active": true, "kinetic_energy": "Ga 99%"}, {"frequency_cm-1": 203, "symmetry": "E (⊥ c)", "relative_intensity": 18, "raman_active": true, "kinetic_energy": "Ga 100%"}, {"frequency_cm-1": 220, "symmetry": "A1", "relative_intensity": null, "raman_active": true, "kinetic_energy": "Ga 100%"}, {"frequency_cm-1": 237, "symmetry": "A1", "relative_intensity": null, "raman_active": true, "kinetic_energy": "Ga 100%"}, {"frequency_cm-1": 247, "symmetry": "B2 (∥ c)", "relative_intensity": 52, "raman_active": true, "kinetic_energy": "Ga 100%"}]}, "ground_state": {"method": "r²SCAN", "program": "dft", "energy_above_hull_meV_per_atom": 0, "magnetic_order": "none"}, "notes_on_the_results": {"notes": ["The second strongest line, at 172 cm⁻¹, is 98% as strong as the strongest, so a small error could make them change places.", "The Born charges, as means over directions and each element's atoms, are 1.16 for Cs and −0.39 for Ga. A line's dipole needn't follow from the mean Born charges, since their principal values run from 0.86 to 1.42 for Cs and from −2.25 to 1.49 for Ga.", "The remaining notes are on the crystal's structure and ground state.", "In r²SCAN, a gap as narrow as this crystal's is often half the real one, or less."]}, "run_times": {"this_property": ["r²SCAN DFPT Γ-point phonons, permittivity and Born charges with their ground state (12 atoms, 147 k-points, 588-point k-mesh for the density and further k-points of its own for the field's response): 4.2 min on 16 vCPUs (AMD EPYC)."]}}